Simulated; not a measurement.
{"formula": "CaMn(CO3)2", "space_group": "R-3", "property": "shifts of the vibrations at Γ with pressure", "method": {"name": "harmonic modes at Γ, from force constants by displacements in r²SCAN+U, in cells with 2% less and more volume, with the shape and atoms relaxed, in the same magnetic order", "program": "The DFT code, with our own scripts for the modes and their slopes", "known_error": "We haven't tested a magnet's slopes against measurement, but in 14 insulators without moments, half of 62 measured slopes, all under 10 cm⁻¹ per GPa, were met within 0.4."}, "notes": ["A Grüneisen parameter is −d ln ν/d ln V, and a slope is that times the frequency over the bulk modulus, both at zero pressure and 0 K.", "In our tests, two codes' Grüneisen parameters differed by up to 0.15 for lines above 170 cm⁻¹, and mostly by up to 0.4 for those from 90 to 150, and none under 90 was compared. For a line near 90 cm⁻¹ that pressure softens fast, they were −5.9 and −4.4.", "Polar modes are taken at their transverse frequencies.", "The magnetic order lowers the symmetry, and so splits some lines. Their means are given.", "The remaining notes are on the crystal's structure and ground state.", "In our tests on oxides of divalent Mn or Ni, the gap in r²SCAN with a U was mostly too narrow, by up to 1.8 eV.", "r²SCAN+U can choose the wrong magnetic order, or give one to a crystal that really has none."], "values": {"highest_mode_slope_cm-1_per_GPa": 5.3, "highest_mode_gruneisen_parameter": 0.34, "least_gruneisen_parameter_of_modes_from_50_cm-1": -2.6, "modes": [{"frequency_cm-1": 122, "symmetry": "Au", "allowed_in": "infrared", "gruneisen_parameter": -2.6, "slope_cm-1_per_GPa": -3.4, "kinetic_energy_and_motion": "O 72%; turns CO₃ groups"}, {"frequency_cm-1": 129, "symmetry": "Eu", "allowed_in": "infrared", "gruneisen_parameter": -1.6, "slope_cm-1_per_GPa": -2.3, "kinetic_energy_and_motion": "O 66%, Ca 21%; turns CO₃ groups"}, {"frequency_cm-1": 167, "symmetry": "Eg", "allowed_in": "Raman", "gruneisen_parameter": 1.9, "slope_cm-1_per_GPa": 3.5, "kinetic_energy_and_motion": "O 85%, C 15%; shifts CO₃ groups"}, {"frequency_cm-1": 204, "symmetry": "Eu", "allowed_in": "infrared", "gruneisen_parameter": 2.29, "slope_cm-1_per_GPa": 5.1, "kinetic_energy_and_motion": "Mn 52%, Ca 34%"}, {"frequency_cm-1": 206, "symmetry": "Ag", "allowed_in": "Raman", "gruneisen_parameter": 0.93, "slope_cm-1_per_GPa": 2.1, "kinetic_energy_and_motion": "O 92%; turns CO₃ groups"}, {"frequency_cm-1": 260, "symmetry": "Au", "allowed_in": "infrared", "gruneisen_parameter": 1.15, "slope_cm-1_per_GPa": 3.3, "kinetic_energy_and_motion": "Mn 59%, Ca 33%"}, {"frequency_cm-1": 287, "symmetry": "Eg", "allowed_in": "Raman", "gruneisen_parameter": 1.87, "slope_cm-1_per_GPa": 5.9, "kinetic_energy_and_motion": "O 97%; turns CO₃ groups"}, {"frequency_cm-1": 293, "symmetry": "Eu", "allowed_in": "infrared", "gruneisen_parameter": 2.58, "slope_cm-1_per_GPa": 8.3, "kinetic_energy_and_motion": "O 58%, Ca 27%"}, {"frequency_cm-1": 310, "symmetry": "Au", "allowed_in": "infrared", "gruneisen_parameter": 2.65, "slope_cm-1_per_GPa": 9.0, "kinetic_energy_and_motion": "O 55%, Ca 36%"}, {"frequency_cm-1": 343, "symmetry": "Ag", "allowed_in": "Raman", "gruneisen_parameter": 1.81, "slope_cm-1_per_GPa": 6.8, "kinetic_energy_and_motion": "O 84%, C 16%; shifts CO₃ groups"}, {"frequency_cm-1": 711, "symmetry": "Eg", "allowed_in": "Raman", "gruneisen_parameter": 0.26, "slope_cm-1_per_GPa": 2.1, "kinetic_energy_and_motion": "O 93%; bends CO₃ groups"}, {"frequency_cm-1": 714, "symmetry": "Eu", "allowed_in": "infrared", "gruneisen_parameter": 0.29, "slope_cm-1_per_GPa": 2.3, "kinetic_energy_and_motion": "O 92%; bends CO₃ groups"}, {"frequency_cm-1": 851, "symmetry": "Au", "allowed_in": "infrared", "gruneisen_parameter": -0.08, "slope_cm-1_per_GPa": -0.8, "kinetic_energy_and_motion": "C 79%, O 21%; bends CO₃ groups"}, {"frequency_cm-1": 857, "symmetry": "Ag", "allowed_in": "Raman", "gruneisen_parameter": -0.07, "slope_cm-1_per_GPa": -0.7, "kinetic_energy_and_motion": "C 76%, O 24%; bends CO₃ groups"}, {"frequency_cm-1": 1092, "symmetry": "Au", "allowed_in": "infrared", "gruneisen_parameter": 0.3, "slope_cm-1_per_GPa": 3.5, "kinetic_energy_and_motion": "O 100%; stretches C–O symmetrically"}, {"frequency_cm-1": 1093, "symmetry": "Ag", "allowed_in": "Raman", "gruneisen_parameter": 0.29, "slope_cm-1_per_GPa": 3.5, "kinetic_energy_and_motion": "O 100%; stretches C–O symmetrically"}, {"frequency_cm-1": 1408, "symmetry": "Eu", "allowed_in": "infrared", "gruneisen_parameter": 0.32, "slope_cm-1_per_GPa": 4.9, "kinetic_energy_and_motion": "C 74%, O 26%; stretches C–O antisymmetrically"}, {"frequency_cm-1": 1432, "symmetry": "Eg", "allowed_in": "Raman", "gruneisen_parameter": 0.34, "slope_cm-1_per_GPa": 5.3, "kinetic_energy_and_motion": "C 74%, O 26%; stretches C–O antisymmetrically"}], "bulk_modulus_GPa": 91, "percent_change_of_axes_for_1_percent_of_volume": {"a": 0.19, "c": 0.63}}, "structure": {"cell": {"a": 4.891, "c": 16.289}, "sites": [["Ca", "3a", 0, 0, 0], ["Mn", "3b", 0, 0, 0.5], ["C", "6c", 0, 0, 0.2454], ["O", "18f", 0.0195, 0.2722, 0.2462]], "relaxed_in": "r²SCAN+U (U = 1.7 eV on Mn)", "starting_structure": "a calculated one from the Open Quantum Materials Database"}, "ground_state": {"method": "r²SCAN+U", "program": "dft", "energy_above_hull_meV_per_atom": 0, "magnetic_order": "antiferromagnetic"}, "notes_on_the_results": {"notes": ["A separate calculation of its harmonic spectrum, by frozen waves, found no imaginary mode at its own wavevectors."]}, "run_times": {"this_property": ["r²SCAN+U relaxation in a fixed cell, 9 runs (20 atoms, 168 k-points, spin-polarised): from 25 s (2 steps) to 49 s (5 steps) on 16 vCPUs (AMD EPYC), summing to 5.1 min.", "r²SCAN+U finite-difference Γ-point phonons with their ground state, 3 runs (20 atoms, 40 k-points, spin-polarised): 2.4 to 3.2 min each on 16 vCPUs (AMD EPYC), summing to 8.3 min.", "Together these used 3.6 vCPU-hours."]}}